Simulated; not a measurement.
{"formula": "CsTlRhCl6", "space_group": "P312", "property": "refractive index and optical absorption", "method": {"name": "r²SCAN+rVV10 by independent particles, moved to HSE06's gap, without excitons, local fields, phonons or spin–orbit coupling", "program": "dft", "known_error": "We have no test on magnets, and in our tests on 54 other crystals with direct gaps over 1.2 eV, it missed the refractive index measured below the gap by 3% on average."}, "notes": ["Spin–orbit coupling, which is left out, may change the gap and this spectrum.", "The onsets share the error of HSE06's gap. We have no test on such magnets, and in our tests on 44 magnetic insulators of 3d metals HSE06 missed the measured gap by 0.7 eV on average.", "The remaining notes are on the crystal's structure and ground state.", "r²SCAN+rVV10 can choose the wrong magnetic order, or give one to a crystal that really has none."], "caution": "Some of these results are doubtful; see the notes after them.", "values": {"refractive_index_at_long_wavelengths": 2.06, "electronic_permittivity": 4.26, "refractive_index_at_589_nm": 0.81, "refractive_index_at_589_nm_by_polarisation": {"across c": 0.23, "along c": 1.98}, "birefringence_at_long_wavelengths": 0.2, "birefringence_at_589_nm": 1.748, "abbe_number": null, "onset_of_direct_absorption_at_1_per_μm_eV": 0.92, "onset_above_band_gap_eV": 0.08, "onset_of_direct_absorption_at_10_per_μm_eV": 1.84, "direct_absorption_at_589_nm_per_μm": 11, "efficiency_of_an_ideal_solar_cell_0.5_μm_thick_by_direct_absorption_percent": 8.6}, "structure": {"cell": {"a": 6.877, "c": 7.343}, "sites": [["Cs", "1a", 0, 0, 0], ["Tl", "1d", "1/3", "2/3", 0.5], ["Rh", "1f", "2/3", "1/3", 0.5], ["Cl", "6l", 0.3918, 0.0575, 0.6872]], "relaxed_in": "r²SCAN+rVV10", "starting_structure": "a calculated one from the Alexandria database"}, "ground_state": {"method": "r²SCAN+rVV10", "program": "dft", "energy_above_hull_meV_per_atom": 120, "magnetic_order": "antiferromagnetic", "kind_of_order_is_decided_in_this_method": false}, "notes_on_the_results": {"notes": ["Every transition is moved up by 0.54 eV, which makes the least direct gap 0.92 eV, as in HSE06. The band gap in HSE06 is 0.84 eV, and without phonons nothing is absorbed between the two.", "The transition across r²SCAN+rVV10's least direct gap is weak: its Kane energy 2|p|²/m is 0.03 eV, as a mean over polarisations (0.00 across c and 0.08 along c). The first transition at that point whose mean Kane energy is 1 eV or more lies 2.16 eV higher.", "Up to 8 eV, the mean ε₂, smoothed by 0.1 eV, has 5 peaks, of which the lowest in energy and the most prominent are 0.49 at 0.9 eV, 6.1 at 1.9 eV, 4.1 at 4.6 eV and 7.3 at 5.9 eV.", "Light of 589 nm lies above the direct gap, so the index there is the real part of a complex one, which we haven't tested and which can change fast with the wavelength. The mean index doesn't rise from 656 nm to 486, where it is 3.14 and 1.90, so it has no Abbe number.", "The mean indices, the absorption, its onsets and the efficiency are from n and k averaged over the three principal polarisations, whose permittivities are the eigenvalues of the complex tensor. The electronic permittivity is the mean of those eigenvalues in the static limit, and so needn't be the mean index squared. At 589 nm the three polarisations have indices of 0.23, 0.23 and 1.98, and coefficients 4πk/λ of 17, 17 and 0.81 per μm. Where the polarisations differ much, a real film or powder can be far from their mean, depending on its grains' size and orientation. Strong transitions at lower photon energies push at least one polarisation's ε₁ near or below zero there. Local fields and those transitions' lifetimes would move and weaken that resonance, so the values at this wavelength are only rough.", "Sunlight (AM1.5G) offers 52.4 mA/cm² above the band gap of 0.84 eV, of which a film 500 nm thick on a mirror, with no reflection at its front, absorbs 17.6 by direct transitions. With only the radiative loss of a perfect absorber with that gap, a film's efficiency would be 8.6%. That is as uncertain as the absorption near the edge.", "The shift exceeds the gap that it corrects, so the strength of the absorption near the edge is uncertain. Where that absorption is strong, the index is uncertain too, even at long wavelengths. In a magnet one shift for all transitions is crude, and those within an ion's own shell, which colour many such crystals, are missing. With Tl, spin–orbit coupling could lower the edge by anything from almost nothing to about 1.2 eV, and no value from this spectrum is corrected for that. If p, d or f levels of Tl form a band edge, spin–orbit coupling mixes them, which can brighten a weak or forbidden transition, though not one that parity forbids.", "The remaining notes are on the crystal's structure and ground state.", "The magnetic order is undecided, since the lowest states are too close to rank with confidence.", "The gap depends on the order: in r²SCAN+rVV10 and on the same k-points, another state, with a net moment of 1.0 μB per formula unit, has a gap that is 0.10 eV narrower.", "In r²SCAN+rVV10, a gap as narrow as this crystal's is often half the real one, or less."]}, "run_times": {"this_property": ["HSE06 single point with band energies (18 atoms, 12 k-points, bands at 4 k-points, spin-polarised): 3.1 min on 16 vCPUs (Intel Xeon).", "PBEsol+U single point (18 atoms, 9 k-points, spin-polarised): 12 s on 4 vCPUs (Intel Xeon).", "HSE06 single point (18 atoms, 12 k-points, spin-polarised): 1.9 min on 16 vCPUs (Intel Xeon).", "r²SCAN+rVV10 single point with independent-particle optics (18 atoms, 75 k-points, 194 bands, k·p interpolation between the k-points, spin-polarised): 94 s on 16 vCPUs (Intel Xeon).", "r²SCAN+rVV10 single point with independent-particle optics (18 atoms, 75 k-points, 1 k-point for the optics, 34 empty bands, spin-polarised): 63 s on 16 vCPUs (Intel Xeon).", "Together these used 2.1 vCPU-hours."]}}